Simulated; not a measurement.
{"formula": "YPd2In", "space_group": "Fm-3m", "property": "optical response and colour of a metal", "method": {"name": "r²SCAN", "program": "dft", "known_error": "In our tests on 21 metals, its reflectance near 633 nm missed the measured one by 4 percentage points in the median, but by 19 to 28 in copper, TiN and AuAl₂, and in an earlier test by 38 in VN."}, "notes": ["The spectrum is that of independent particles, without local fields or spin–orbit coupling. The free electrons' damping isn't calculated, but taken as 0.1 eV. The transitions between bands are smeared by 0.1 eV, and their lifetimes, which would smooth peaks and dips, are left out.", "A reflectance is a flat surface's at normal incidence, and the colour is that of its mirror reflection in daylight. They and ε are means over polarisations. The film is free-standing and has that mean ε, and the sunlight is AM1.5G. The sphere is far smaller than the wavelength, and a value for a range is a mean over photon energy. The dip is the lowest clear local minimum from 390 to 750 nm, and its place is only rough.", "The lowest plasmon is taken as the first energy at which ε₁ rises through zero with an ε₂ under 2, or under 5 if that zero is sharp. The strongest peak of energy loss can lie far higher. Over 8 eV ε₁ often grazes zero, so the plasmon can be many eV wide, and another zero could have counted. Its energy hasn't been tested against measurement.", "The remaining notes are on the crystal's structure and ground state.", "A real form can lie above another if it is made at high pressure or temperature. DFT can also misrank two forms, as r²SCAN puts rutile above anatase, and hcp Co above bcc."], "values": {"unscreened_plasma_energy_of_free_electrons_eV": 5.91, "lowest_plasmon_eV": 12.04, "interband_onset_eV": null, "reflectance_percent": {"450 nm": 20, "550 nm": 48, "633 nm": 69, "650 nm": 72}, "permittivity_at_633_nm": {"ε1": -6.6, "ε2": 4.6}, "dip_in_reflectance": {"wavelength_nm": 460, "reflectance_percent": 20}, "interband_ε2": {"0.5 eV": 65, "0.75 eV": 56, "1 eV": 30, "1.25 eV": 14, "1.5 eV": 6.9, "2 eV": 4.1, "3 eV": 5.7, "5 eV": 6.9}, "plasmonic_quality_−ε1/ε2_at_633_nm": 1.5, "colour_CIELAB": {"L*": 75, "a*": 9, "b*": 36, "C*": 37}, "sunlight_absorbed_by_an_opaque_piece_percent": 33, "daylight_through_a_10_nm_film_percent": 62, "absorption_of_a_small_sphere_in_water_um2_per_um3": {"400 to 700 nm": 32, "700 to 1350 nm": 3.4}, "mean_interband_ε2_from_800_to_2500_nm": 32}, "structure": {"cell": {"a": 6.751}, "sites": [["Y", "4a", 0, 0, 0], ["Pd", "8c", 0.25, 0.25, 0.25], ["In", "4b", 0.5, 0.5, 0.5]], "relaxed_in": "r²SCAN", "starting_structure": "a calculated one from the Materials Project"}, "ground_state": {"method": "r²SCAN", "program": "dft", "energy_above_hull_meV_per_atom": 10, "magnetic_order": "none"}, "notes_on_the_results": {"notes": ["The mean ε₁ first rises through zero at 2.53 eV, but with an ε₂ of 3.8 that is too damped to count as a plasmon. With such a loss a zero counts only if its width is under a fifth of its energy, and this one's is 0.62 eV. The lowest zero that is sharp, or has little loss, is the plasmon at 12.04 eV.", "Up to 8 eV, the mean ε₂ of the transitions between bands has local peaks of 66 at 0.5 eV and 11 at 3.5 eV. It is already over 1 at 0.3 eV, the lowest energy that is looked at, so no onset is given. A clear window, in which it stays under 1 just above the plasmon, is looked for only where the plasmon lies under 5 eV.", "Between 0.5 and 5 eV, a small sphere of it in water absorbs with its most prominent peak at 2.25 eV, where its cross-section for each volume is 53 μm² per μm³ and ε is −2.8 + 4.4i. The sphere's plasmon needs ε₁ near −3.5 and a small ε₂.", "The remaining notes are on the crystal's structure and ground state.", "The crystal lies 10 meV per atom above another structure of this formula, one built by analogy in space group P6_3/mmc."]}, "run_times": {"this_property": ["r²SCAN single point with independent-particle optics (4 atoms, 9×9×9 k-mesh, 38 empty bands): 31 s on 4 vCPUs (AMD EPYC)."]}}